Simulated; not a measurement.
{"formula": "YHf2Co9", "space_group": "R-3m", "property": "plasma frequency and Fermi velocity", "method": {"name": "r²SCAN", "program": "The DFT code and BoltzTraP2 26.3.1", "known_error": "In our tests on 28 metals, its plasma frequencies missed the measured ones by 13% in the median and were mostly too high, most of all in the magnets Fe and FeSn, at 1.7 and 2.6 times the measured."}, "notes": ["BoltzTraP2 interpolated the bands from 1030 irreducible k-points. The sums over the Fermi surface are at 300 K, without spin–orbit coupling. The plasma frequency is Drude's, unscreened. All electrons are taken to have one mean free path λ, which isn't calculated. Correlations that make electrons heavier are left out.", "These are the figures of the magnetic order that is given, and can change much with that order.", "The remaining notes are on the crystal's structure and ground state.", "r²SCAN puts the magnetic metals Cr, Fe and Co too low in energy beside many of their compounds, so one that has been made can seem unstable, most of all where that element is among its competing phases.", "r²SCAN can give a metal moments that are too large, or that the real one lacks, and can choose the wrong order."], "values": {"plasma_frequency_eV": 2.75, "rms_fermi_velocity_1e5_m_per_s": 1.92, "resistivity_times_mean_free_path_1e-16_ohm_m2": 16.8, "lowest_plasma_frequency_eV": 2.7, "highest_plasma_frequency_eV": 2.78, "resistivity_times_mean_free_path_along_best_axis_1e-16_ohm_m2": 16.5, "resistivity_times_mean_free_path_along_worst_axis_1e-16_ohm_m2": 17.4, "spin_polarisation_of_current_percent": 59}, "structure": {"cell": {"a": 4.883, "c": 23.645}, "sites": [["Y", "3a", 0, 0, 0], ["Hf", "6c", 0, 0, 0.1417], ["Co", "3b", 0, 0, 0.5], ["Co", "6c", 0, 0, 0.3308], ["Co", "18h", 0.1672, 0.8328, 0.2487]], "relaxed_in": "r²SCAN", "starting_structure": "a calculated one from the Alexandria database"}, "ground_state": {"method": "r²SCAN", "program": "dft", "energy_above_hull_meV_per_atom": 30, "magnetic_order": "ferromagnetic"}, "notes_on_the_results": {"notes": ["The plasma frequency is 2.78 eV in the ab plane and 2.70 along c, with a root mean square of 2.75.", "The resistivity times λ is 16.5 × 10⁻¹⁶ Ω m² in the ab plane and 17.4 along c, with a harmonic mean of 16.8.", "The mean plasma frequency is 2.45 eV for the majority spin and 1.25 eV for the minority spin, which add in squares. In these sums the two spins have 0.22 and 0.84 states per eV and atom, with root-mean-square velocities of 3.73 and 0.98 × 10⁵ m/s. With one relaxation time, the current's spin polarisation is 59%, in favour of the majority spin."]}, "run_times": {"this_property": ["r²SCAN single point with band energies, 10 runs (12 atoms, 500 k-points, spin-polarised): from 24 s (bands at 58 k-points) to 50 s (bands at 320 k-points) on 16 vCPUs (AMD EPYC), summing to 6.3 min.", "BoltzTraP2, band interpolation and Boltzmann transport, 4 runs (12 atoms, 23 bands): from 8 s (58 irreducible k-points) to 15 s (1,030 irreducible k-points) on 4 vCPUs (AMD EPYC), summing to 41 s.", "Together these used 1.7 vCPU-hours."]}}